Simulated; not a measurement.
{"material": "amorphous SiO₂/largely crystalline HfO₂ with an oxide layer of 75% Sc and 25% Ge", "family": "dipole layers between amorphous silica and largely crystalline hafnia", "design": {"dopant": "Ge", "codopant": "Sc", "share": 75}, "added_cations_1e14_per_cm2": {"Ge": 1.81, "Sc": 5.44}, "method": "Learned potentials made this structure. NEP89 quenched the two films, and PET-MAD relaxed them, and then, with every mass set to 25 u, melted the middle of the stack at 5000 K, held it at 3200 K for 4.5 ps, cooled it to 1400 K in 9 ps and then to 100 K, and relaxed it. r²SCAN at 500 eV (PAW, Γ point, dipole correction) then relaxed it for up to 12 steps, towards 0.12 eV/Å. Atoms tagged 0 stayed where the potentials put them, and those tagged 2 moved as one body. The undoped stacks' and crystalline oxides' values were calculated beforehand in the DFT code, with the same PAW files. A threshold shift is the vacuum step of a blank, which is the same stack with a layer of HfO₂, less this stack's.", "check_against_measurements": "This method missed its check: for six elements, differences between mean shifts were 0.32 V off, where 0.25 was allowed and predicting no change gives 0.44. That supports a large change's direction, and not its size. The other quantities are unchecked. No measured shift was compared for Ge. Measured with Sc alone, in other stacks: −0.05 V for a whole film of its oxide, with fixed charge taken out (Adachi et al., ECS Transactions 11(4), 157, 2007).", "limits": "There is no silicon channel, gate metal or fixed charge, and the layer was put at the interface by hand. The potentials have no explicit long-range electrostatics. PET-MAD's energies favour large dipoles more than r²SCAN's do, so it probably exaggerates differences between layers. The slab's free faces can set its gap. The melt's height is fixed by an assumed volume for each oxide, which the added thickness mostly repeats.", "note": "This is one small glass. Its step scatters from glass to glass by 0.6 to 1.2 V, depending on the layer, so only the mean of many is a prediction. A state's shares are as the DFT code divides it among the atoms, and another division would give other shares.", "zero_of_the_shifts": "The blank only adds HfO₂ to HfO₂, which should shift nothing, yet its vacuum step lies 0.26 ± 0.05 V from that of the stack with no layer, for an unknown cause. So the zero of these shifts is unsure by about that much, and those from the blank were mostly more negative than the measured ones. This layer's mean shift is negative from the blank and positive from the stack with no layer, so the calculation doesn't show which way it moves a threshold.", "threshold_shift_of_all_cells_V": {"mean": -0.05, "standard_error": 0.074, "cells": 128, "mean_from_the_stack_with_no_layer": 0.215}, "r2SCAN": {"vacuum_step_hafnia_less_silica_eV": -1.131, "slab_gap_eV": 4.281, "highest_filled_state_shares": {"Si": 0.0, "O": 0.94, "Hf": 0.03, "Ge": 0.0, "Sc": 0.02}, "lowest_empty_state_shares": {"Si": 0.02, "O": 0.41, "Hf": 0.27, "Ge": 0.14, "Sc": 0.17}, "threshold_shift_V": 0.51, "largest_force_left_eV_per_angstrom": 0.24, "dopants": {"Ge": {"effective_coordination_number": 5.06, "oxygen_bond_angstrom": 1.866, "share_of_its_oxygens_on_Si": 0.4, "share_of_its_oxygens_on_Hf": 0.6}, "Sc": {"effective_coordination_number": 4.92, "oxygen_bond_angstrom": 2.087, "share_of_its_oxygens_on_Si": 0.48, "share_of_its_oxygens_on_Hf": 0.61}}, "Si_O_Si_bridges": 40, "oxygens_on_one_Si": 16, "O_O_bonds": 0}, "structure_from_the_learned_potentials": {"cell_angstrom": [10.5, 10.5, 29.0], "elements": "Si O O Si Si O O O O Si O O O Si O Si O Si O O O O Si O Si Si Si Si O O Si O O O Si Si Si Si O O O O Si O O O Si O O O O O O O O Si O O O O O O O O O Si O Si O Si O Si O O O Hf O O Hf O Hf Hf Hf O O Hf Hf O Hf O O O Hf O Hf O O O O O Hf Hf O O Hf O Hf O O O O O O Hf Hf O O Hf O O O O O Hf O Hf O O O Hf O Hf O O O Hf Hf O O Hf O O O O Ge O Sc O O O O Sc O O O O Sc O Sc Ge Sc O Sc O O", "tags": "011110101110101011011100011100110011010010000101001111111101111000100001212211212121211222211211112122212211112111122122121122222212211212112121111111111111111111111", "positions_angstrom": [[6.169, 8.598, 8.651], [0.088, 10.437, 11.796], [7.228, 1.548, 11.761], [10.042, 9.633, 10.509], [3.332, 5.543, 14.99], [3.147, 6.063, 6.891], [2.651, 8.813, 16.023], [7.966, 6.501, 6.148], [7.261, 6.488, 10.213], [9.714, 4.276, 13.655], [4.714, 6.439, 17.523], [3.481, 0.656, 8.311], [6.608, 5.746, 15.429], [1.668, 5.991, 7.582], [8.641, 5.485, 13.878], [1.436, 3.488, 6.282], [5.498, 8.367, 10.113], [0.714, 10.474, 13.281], [7.749, 8.847, 8.842], [2.404, 4.546, 11.126], [4.919, 0.517, 10.384], [3.107, 8.808, 10.534], [9.06, 3.06, 6.628], [9.16, 4.525, 7.272], [2.323, 1.757, 8.499], [8.206, 2.786, 11.46], [7.184, 6.159, 13.944], [1.863, 7.802, 10.221], [2.502, 4.258, 5.269], [5.231, 5.897, 5.491], [8.37, 7.537, 9.632], [6.305, 2.722, 16.028], [0.892, 1.212, 9.02], [1.892, 6.64, 9.061], [6.408, 5.355, 11.043], [7.452, 1.531, 16.067], [6.396, 6.218, 6.635], [4.55, 9.431, 10.885], [6.425, 4.864, 7.572], [9.197, 1.808, 7.661], [4.111, 7.0, 14.905], [5.918, 7.503, 7.491], [6.14, 3.351, 6.996], [2.119, 2.193, 6.946], [5.834, 2.175, 8.065], [3.173, 2.879, 9.414], [3.899, 4.96, 5.919], [7.318, 4.047, 10.998], [10.445, 3.09, 5.688], [4.702, 3.563, 6.246], [4.932, 4.934, 10.44], [4.864, 9.693, 12.462], [9.108, 1.671, 16.263], [9.362, 2.754, 10.259], [6.3, 5.863, 12.614], [3.751, 3.764, 10.707], [4.348, 2.797, 11.84], [9.274, 0.258, 9.663], [7.493, 2.953, 6.113], [2.671, 5.404, 13.542], [0.52, 1.445, 13.925], [0.747, 8.867, 9.742], [7.233, 0.61, 14.739], [9.209, 6.753, 8.479], [0.376, 6.528, 6.661], [5.028, 0.92, 8.73], [9.107, 8.31, 10.878], [9.854, 1.72, 9.144], [5.696, 10.062, 8.23], [9.309, 6.097, 7.031], [1.32, 4.409, 7.642], [1.739, 5.488, 12.238], [7.31, 10.19, 21.913], [7.529, 6.163, 17.803], [2.056, 2.455, 23.679], [5.561, 3.826, 22.203], [10.27, 3.735, 15.066], [0.296, 4.944, 12.657], [3.812, 6.41, 23.306], [5.528, 8.83, 20.06], [2.06, 3.825, 22.206], [5.493, 9.992, 18.292], [9.06, 9.077, 22.206], [4.311, 1.064, 14.457], [5.563, 5.265, 23.73], [7.172, 2.31, 19.631], [0.428, 7.386, 19.519], [7.309, 7.665, 21.722], [0.312, 6.412, 23.306], [0.307, 7.664, 21.722], [9.06, 7.706, 23.679], [7.202, 8.738, 18.224], [2.08, 10.148, 18.304], [5.562, 0.015, 23.729], [1.792, 4.618, 17.874], [5.552, 1.031, 19.599], [9.073, 6.248, 19.934], [9.046, 3.532, 20.114], [2.057, 7.705, 23.681], [2.278, 5.687, 16.224], [2.059, 9.076, 22.207], [7.312, 6.411, 23.305], [3.805, 7.664, 21.723], [8.728, 1.033, 19.638], [0.31, 1.162, 23.304], [0.31, 10.189, 21.916], [0.299, 2.15, 19.65], [5.67, 6.221, 19.946], [2.259, 1.064, 19.725], [0.081, 3.432, 18.092], [0.306, 2.413, 21.72], [2.281, 6.222, 19.27], [1.886, 2.77, 16.328], [9.038, 4.822, 18.512], [7.299, 7.301, 19.685], [9.06, 0.015, 23.729], [3.804, 2.413, 21.72], [5.828, 4.61, 16.963], [0.312, 4.941, 21.916], [2.061, 0.014, 23.73], [2.042, 3.552, 19.853], [5.558, 2.456, 23.675], [0.172, 5.927, 17.986], [4.009, 7.21, 19.684], [2.063, 5.263, 23.731], [3.811, 1.162, 23.304], [9.057, 2.456, 23.675], [3.81, 4.94, 21.916], [5.558, 7.706, 23.677], [9.06, 3.827, 22.204], [8.816, 8.99, 16.237], [7.311, 1.163, 23.302], [3.81, 10.189, 21.916], [0.253, 0.531, 18.518], [4.044, 3.606, 17.848], [5.56, 9.077, 22.205], [3.879, 2.358, 19.513], [7.306, 2.416, 21.719], [5.508, 3.477, 20.162], [9.012, 10.02, 18.294], [9.061, 5.265, 23.729], [9.157, 8.798, 19.935], [7.311, 4.942, 21.914], [3.78, 8.695, 18.239], [4.023, 7.777, 16.543], [1.0, 0.296, 16.228], [7.161, 7.659, 16.425], [2.182, 9.87, 13.38], [0.415, 8.661, 17.913], [1.948, 8.811, 20.024], [10.249, 9.376, 14.056], [0.582, 8.95, 15.88], [7.356, 7.769, 14.238], [5.427, 8.911, 16.268], [7.322, 3.668, 18.123], [7.142, 0.682, 17.493], [5.397, 1.323, 12.508], [8.963, 3.102, 12.848], [3.841, 9.671, 14.298], [0.346, 2.044, 15.616], [8.294, 9.524, 14.343], [3.851, 0.79, 17.652], [3.861, 2.296, 16.005], [1.599, 6.988, 11.609], [4.33, 4.304, 15.372]]}, "structure_after_r2SCAN": {"cell_angstrom": [10.5, 10.5, 29.0], "elements": "Si O O Si Si O O O O Si O O O Si O Si O Si O O O O Si O Si Si Si Si O O Si O O O Si Si Si Si O O O O Si O O O Si O O O O O O O O Si O O O O O O O O O Si O Si O Si O Si O O O Hf O O Hf O Hf Hf Hf O O Hf Hf O Hf O O O Hf O Hf O O O O O Hf Hf O O Hf O Hf O O O O O O Hf Hf O O Hf O O O O O Hf O Hf O O O Hf O Hf O O O Hf Hf O O Hf O O O O Ge O Sc O O O O Sc O O O O Sc O Sc Ge Sc O Sc O O", "tags": "011110101110101011011100011100110011010010000101001111111101111000100001212211212121211222211211112122212211112111122122121122222212211212112121111111111111111111111", "positions_angstrom": [[6.169, 8.598, 8.651], [0.37, 10.524, 11.473], [7.207, 1.518, 11.593], [10.085, 9.653, 10.361], [3.162, 5.757, 14.767], [3.147, 6.063, 6.891], [2.404, 9.02, 15.892], [7.966, 6.501, 6.148], [7.248, 6.517, 10.137], [9.536, 4.479, 13.371], [4.791, 6.676, 17.142], [3.481, 0.656, 8.311], [6.529, 5.792, 15.107], [1.668, 5.991, 7.582], [8.635, 5.827, 13.581], [1.436, 3.488, 6.282], [5.468, 8.391, 10.11], [0.578, 10.726, 13.04], [7.749, 8.847, 8.842], [2.447, 4.646, 11.107], [4.886, 0.541, 10.371], [3.048, 8.862, 10.489], [9.06, 3.06, 6.628], [9.16, 4.525, 7.272], [2.323, 1.757, 8.499], [8.088, 2.819, 11.302], [7.084, 6.268, 13.651], [1.818, 7.855, 10.137], [2.502, 4.258, 5.269], [5.231, 5.897, 5.491], [8.389, 7.553, 9.617], [6.021, 2.852, 15.695], [0.892, 1.212, 9.02], [1.892, 6.64, 9.061], [6.353, 5.321, 10.81], [7.199, 1.689, 15.677], [6.396, 6.218, 6.635], [4.501, 9.46, 10.85], [6.425, 4.864, 7.572], [9.197, 1.808, 7.661], [3.894, 7.224, 14.556], [5.918, 7.503, 7.491], [6.14, 3.351, 6.996], [2.119, 2.193, 6.946], [5.834, 2.175, 8.065], [3.127, 2.9, 9.398], [3.899, 4.96, 5.919], [7.199, 3.981, 10.623], [10.445, 3.09, 5.688], [4.702, 3.563, 6.246], [4.869, 4.987, 10.205], [4.761, 9.73, 12.427], [8.834, 1.883, 15.733], [9.384, 2.752, 10.267], [6.224, 5.75, 12.39], [3.747, 3.825, 10.629], [4.424, 2.908, 11.753], [9.224, 0.264, 9.603], [7.493, 2.953, 6.113], [2.179, 5.51, 13.546], [0.496, 1.758, 13.548], [0.718, 8.862, 9.516], [6.847, 0.798, 14.333], [9.209, 6.753, 8.479], [0.376, 6.528, 6.661], [5.028, 0.92, 8.73], [9.163, 8.346, 10.832], [9.854, 1.72, 9.144], [5.696, 10.062, 8.23], [9.309, 6.097, 7.031], [1.32, 4.409, 7.642], [1.552, 5.543, 12.07], [7.133, 10.301, 21.519], [7.414, 6.284, 17.444], [1.88, 2.566, 23.285], [5.384, 3.937, 21.81], [10.125, 3.99, 14.787], [0.088, 4.909, 12.218], [3.635, 6.52, 22.912], [5.375, 8.914, 19.693], [1.883, 3.936, 21.812], [5.297, 10.109, 17.917], [8.882, 9.187, 21.812], [4.057, 1.183, 14.209], [5.386, 5.375, 23.336], [7.001, 2.428, 19.246], [0.26, 7.501, 19.103], [7.132, 7.775, 21.328], [0.135, 6.522, 22.912], [0.13, 7.774, 21.328], [8.883, 7.817, 23.286], [6.984, 8.845, 17.834], [1.874, 10.218, 17.926], [5.385, 0.125, 23.335], [1.658, 4.689, 17.584], [5.385, 1.137, 19.222], [8.934, 6.347, 19.557], [8.862, 3.634, 19.726], [1.88, 7.815, 23.288], [2.362, 6.082, 16.169], [1.882, 9.186, 21.814], [7.135, 6.522, 22.912], [3.628, 7.774, 21.329], [8.523, 1.127, 19.209], [0.133, 1.273, 22.91], [0.133, 10.3, 21.522], [0.092, 2.211, 19.266], [5.554, 6.279, 19.6], [2.06, 1.202, 19.319], [-0.094, 3.478, 17.706], [0.129, 2.524, 21.326], [2.138, 6.358, 18.962], [1.73, 3.034, 15.982], [8.894, 4.928, 18.128], [7.159, 7.404, 19.296], [8.883, 0.125, 23.336], [3.627, 2.524, 21.326], [5.688, 4.744, 16.656], [0.135, 5.051, 21.523], [1.884, 0.124, 23.336], [1.862, 3.684, 19.473], [5.38, 2.567, 23.281], [0.054, 5.992, 17.63], [3.908, 7.27, 19.348], [1.886, 5.374, 23.337], [3.634, 1.273, 22.91], [8.88, 2.567, 23.282], [3.634, 5.05, 21.522], [5.381, 7.816, 23.284], [8.884, 3.938, 21.81], [8.534, 9.141, 15.838], [7.134, 1.273, 22.909], [3.632, 10.3, 21.522], [0.052, 0.556, 18.22], [3.864, 3.772, 17.525], [5.383, 9.188, 21.811], [3.711, 2.442, 19.13], [7.129, 2.526, 21.325], [5.337, 3.582, 19.766], [8.816, 10.085, 17.874], [8.884, 5.375, 23.336], [8.953, 8.889, 19.531], [7.134, 5.052, 21.52], [3.609, 8.778, 17.958], [3.726, 7.856, 16.28], [0.694, 0.564, 15.888], [6.835, 7.758, 16.077], [1.826, 9.845, 13.555], [0.174, 8.752, 17.445], [1.695, 8.962, 19.627], [9.85, 9.835, 13.683], [0.398, 9.222, 15.379], [7.057, 7.887, 13.898], [5.114, 9.097, 15.903], [7.184, 3.767, 17.724], [6.939, 0.792, 17.071], [5.39, 1.375, 12.473], [8.588, 3.339, 12.747], [3.688, 9.77, 14.206], [0.158, 2.286, 15.267], [7.944, 9.687, 14.006], [3.663, 0.934, 17.301], [3.692, 2.482, 15.675], [1.465, 7.076, 11.521], [4.162, 4.517, 15.064]]}, "run_times": ["melt and quench of 2 cells with the learned potential PET-MAD, 64 runs (165 atoms): 1,991 to 5,880 s each on 4 vCPUs (AMD EPYC, Intel Xeon).", "r²SCAN relaxation, 128 runs (165 atoms): 129 to 1,307 s each on 16 vCPUs (AMD EPYC, Intel Xeon).", "HSE06 single point, 4 runs (165 atoms): 437 to 1,139 s each on 16 vCPUs (AMD EPYC, Intel Xeon)."]}